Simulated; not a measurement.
{"formula": "BaSr3F8", "space_group": "Pm-3m", "property": "lattice thermal conductivity", "of": {"temperature_K": 300}, "method": {"name": "the phonons' Boltzmann equation with three-phonon, four-phonon and isotope scattering, and wave-like tunnelling between branches, on forces from r²SCAN", "program": "The DFT code, phono3py 4.13 and FourPhonon 1.3, with our own scripts for the force constants", "known_error": "In our test of r²SCAN near 300 K on 44 crystals that are bonded in three dimensions, it lay typically 13% above single crystals' measured values and 50% above polycrystals', and one in ten was off by a factor of 2."}, "notes": ["Ba and Sr are ordered here on sites with like surroundings, over which a real sample may mix them at random. The conductivity is the ordered model's. Scattering by disorder is left out, so the disordered alloy's may be several times lower, above all where it mixes unlike masses.", "The conductivity is a mean over directions, for the perfect lattice as it is at 0 K, whether or not that survives to this temperature.", "The force constants were fitted to the forces in 48 randomly displaced supercells, with Born charges found by perturbation theory with r²SCAN.", "The strongest bonds set the cubic forces' share, which says little of a loosely held atom.", "The carriers' medians are weighted by the heat that each mode carries, and that of the free path needn't be the product of the other two. These medians follow whichever modes still carry the heat, so more scattering can raise them.", "Branches are counted from the lowest at each wavevector.", "The phonons' mesh has 729 wavevectors, and a listed mode's share of the heat is that of all its equivalent wavevectors together. The modes nearest Γ also stand for the longer waves that the mesh misses, so their shares, and those of the lowest frequencies, depend on the mesh.", "Tunnelling between branches is in the conductivity, and is left out of the shares of the heat and of the medians.", "Wavevectors q are in the reciprocal axes of the conventional cell.", "The remaining notes are on the crystal's structure and ground state.", "The gap of a halide in r²SCAN is typically 25 to 35% too narrow, by our tests."], "structure": {"cell": {"a": 5.894}, "sites": [["Ba", "1a", 0, 0, 0], ["Sr", "3c", 0, 0.5, 0.5], ["F", "8g", 0.2574, 0.2574, 0.2574]], "relaxed_in": "r²SCAN", "starting_structure": "a calculated one from the Alexandria database"}, "values": {"conductivity_W_per_m_K": 5.6, "isotopically_pure_conductivity_W_per_m_K": 5.6, "conductivity_in_100_nm_grains_W_per_m_K": 3.8, "frequency_below_which_heat_is_carried_in_100_nm_grains_cm-1": {"50%": 75, "90%": 210}, "percent_of_heat_by_the_lowest_three_branches_in_100_nm_grains": 60, "lattice_thermal_diffusivity_mm2_per_s": 2.5, "isochoric_heat_capacity_MJ_per_m3_K": 2.22, "heat_carriers": {"median_free_path_nm": 35, "median_speed_km_per_s": 2.6, "median_lifetime_ps": 11, "percent_of_heat_capacity_that_carries_half_the_heat": 1.1}, "frequency_below_which_heat_is_carried_cm-1": {"50%": 55, "90%": 190}, "percent_of_heat_by_frequency_cm-1": {"0 to 25": 13, "25 to 50": 32, "50 to 75": 22, "75 to 100": 8, "100 to 125": 5, "125 to 150": 5, "150 to 175": 3, "175 to 200": 3, "200 to 225": 5, "over 225": 4}, "percent_of_heat_by_branch": {"1": 18, "2": 26, "3": 29, "4": 2, "5": 1, "6": 2, "7 to 36": 22}, "modes_that_carry_the_most_heat": [{"branch": 3, "at": "q = (1/9, 0, 0)", "equivalent_wavevectors": 6, "frequency_cm-1": 32, "speed_km_per_s": 5.0, "lifetime_ps": 70, "percent_of_heat": 10.1}, {"branch": 2, "at": "q = (1/9, 1/9, 0)", "equivalent_wavevectors": 12, "frequency_cm-1": 25, "speed_km_per_s": 2.7, "lifetime_ps": 96, "percent_of_heat": 6.9}, {"branch": 3, "at": "q = (1/9, 1/9, 0)", "equivalent_wavevectors": 12, "frequency_cm-1": 44, "speed_km_per_s": 4.8, "lifetime_ps": 24, "percent_of_heat": 5.5}, {"branch": 3, "at": "q = (2/9, 1/9, 0)", "equivalent_wavevectors": 24, "frequency_cm-1": 69, "speed_km_per_s": 4.6, "lifetime_ps": 11, "percent_of_heat": 3.6}, {"branch": 2, "at": "q = (2/9, 1/9, 0)", "equivalent_wavevectors": 24, "frequency_cm-1": 38, "speed_km_per_s": 2.6, "lifetime_ps": 26, "percent_of_heat": 2.6}, {"branch": 1, "at": "q = (1/9, 0, 0)", "equivalent_wavevectors": 6, "frequency_cm-1": 16, "speed_km_per_s": 2.6, "lifetime_ps": 57, "percent_of_heat": 2.2}, {"branch": 2, "at": "q = (1/9, 0, 0)", "equivalent_wavevectors": 6, "frequency_cm-1": 16, "speed_km_per_s": 2.6, "lifetime_ps": 57, "percent_of_heat": 2.2}, {"branch": 2, "at": "q = (2/9, 1/9, 1/9)", "equivalent_wavevectors": 24, "frequency_cm-1": 41, "speed_km_per_s": 2.6, "lifetime_ps": 22, "percent_of_heat": 2.1}], "heat_capacity_weighted_anharmonic_linewidth_percent_of_frequency": 2.7, "cubic_forces_at_classical_thermal_displacements_percent_of_harmonic": 21, "four_phonon_percent_of_heat_carrying_phonons_scattering": 8, "tunnelling_percent_of_conductivity": 6}, "ground_state": {"method": "r²SCAN", "program": "dft", "energy_above_hull_meV_per_atom": 14, "magnetic_order": "none"}, "notes_on_the_results": {"notes": ["The conductivity would be 10% higher without four-phonon scattering, and 1% lower in the relaxation-time approximation.", "Our own correction for the longest sound waves, which phono3py's mesh samples poorly, gives 12% of the conductivity.", "The grains' walls are taken to scatter every phonon. The conductivity in grains includes 0.32 W/(m K) of tunnelling, which was calculated again with the walls' scattering added to the modes' widths.", "Tunnelling isn't calculated again for the mean values without four-phonon scattering and with one isotope of each element, but is held at 0.32 W/(m K).", "By the fitted force constants, the lowest optical mode at Γ is 109 cm⁻¹, with 53% of its kinetic energy on Ba and 42% on Sr; and the lowest mode of the waves that double the cell, at X, is 68 cm⁻¹, moving the atoms mostly across the wavevector, with 53% of its kinetic energy on Ba, 26% on Sr and 21% on F. A mode can be low because its atoms are heavy, so these shares needn't show which atom is held most loosely.", "A separate calculation of its harmonic spectrum, by frozen waves, found no imaginary mode at its own wavevectors."]}, "run_times": {"this_property": ["Drawing of randomly displaced supercells: 1 s on 4 vCPUs (AMD EPYC).", "r²SCAN single point, 32 runs: from 14 s (36 atoms, 6 k-points) to 29 s (60 atoms, 4 k-points) on 4 vCPUs (AMD EPYC), summing to 11 min.", "r²SCAN single point, 20 runs: from 6 s (60 atoms, 6 k-points) to 13 s (60 atoms, 9 k-points) on 16 vCPUs (AMD EPYC), summing to 3.3 min.", "r²SCAN DFPT permittivity and Born charges with their ground state (12 atoms, 54 k-points, further k-points of its own for the field's response): 18 s on 4 vCPUs (AMD EPYC).", "phono3py and FourPhonon, phonon Boltzmann transport with three-phonon scattering and randomly sampled four-phonon processes, after a fit of force constants to given forces (12 atoms, 729 three-phonon q-points): 1.8 min on 16 vCPUs (Intel Xeon).", "Together these used 2.1 vCPU-hours."]}}